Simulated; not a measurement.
{"formula": "Y6Co2Ga", "space_group": "Immm", "property": "dilute substitutional solute", "of": {"solute": "Zr"}, "method": {"name": "r²SCAN supercell, relaxed in a fixed cell and corrected for its strain", "program": "dft", "known_error": "In pure non-magnetic metals, plain r²SCAN missed 22 measured heats of solution by 0.13 eV on average and up to 0.5, 32 changes of volume by 0.6 Å³ and up to 3.8, with transition metals' the worst, and 18 bindings with a vacancy by 0.07 eV and up to 0.2, and all three heats at saturation were 0.3 to 0.7 eV too high; no compound was checked; no magnet was checked in this functional."}, "notes": ["One atom of Zr took the place of one of Y or Ga or Co in an antiferromagnetic supercell of 72 atoms that repeats every 13.5 Å, and the atoms were relaxed in the fixed cell. Each of seven unlike sites was calculated.", "An element's sites are numbered in the order in which the structure lists them.", "The remaining notes are on the crystal's structure and ground state.", "r²SCAN puts the magnetic metals Cr, Fe and Co too low in energy beside many of their compounds, so one that has been made can seem unstable, most of all where that element is among its competing phases.", "r²SCAN can give a metal moments that are too large, or that the real one lacks, and can choose the wrong order."], "caution": "Some of these results are doubtful; see the notes after them.", "values": {"heat_of_solution_from_its_element_eV": null, "heat_of_solution_at_saturation_eV": null, "change_of_volume_Å3_per_solute_atom": null}, "structure": {"cell": {"a": 9.421, "b": 9.618, "c": 9.881}, "sites": [["Y", "8l", 0, 0.2955, 0.2276], ["Y", "8m", 0.2021, 0, 0.1803], ["Y", "8n", 0.2847, 0.3173, 0], ["Co", "4g", 0, 0.1174, 0], ["Co", "4i", 0, 0, 0.3907], ["Ga", "2b", 0, 0.5, 0.5], ["Ga", "2d", 0.5, 0, 0.5]], "relaxed_in": "r²SCAN", "starting_structure": "a calculated one from the Materials Project"}, "ground_state": {"method": "r²SCAN", "program": "dft", "energy_above_hull_meV_per_atom": 19, "magnetic_order": "antiferromagnetic", "kind_of_order_is_decided_in_this_method": false}, "notes_on_the_results": {"notes": ["Those differ slightly, which adds to the error of any difference between the runs, and can by itself fail a check.", "With the Zr on Ga2, a check fails. Of the 51 atoms over 5.5 Å away, it moves 1 by more than the 0.5 Å that is allowed. The largest such move is Co's 0.50 Å, so the supercell may be too small for it, or the crystal unstable. So the numbers below are only as calculated, and none counts as a value.", "Its heat of solution on Y2 is 0.11 eV, counted from ω-Zr (space group P6/mmm, lower in r²SCAN than its usual form). That is for the growth of the host that favours the solute most, with a chemical potential, counted from the element at 0 K, of 0.00 eV for Y, in equilibrium with elemental Y. The heat would be 0.25 eV on Y1, 0.35 eV on Y3, 0.77 eV on Ga2, 1.09 eV on Ga1, 1.14 eV on Co1 and 1.39 eV on Co2, in the growth that favours each. At saturation the heat on Y2 is 0.51 eV, with chemical potentials, counted from the elements at 0 K, of −0.40 eV for Zr and 0.00 eV for Y, in equilibrium with solid YCo from the Materials Project and solid ZrCo from the Materials Project. The higher the heat at saturation, the less dissolves.", "With the Zr on Y2, relaxing moves the nearest atoms: 3 Co by between 0.19 Å inwards and 0.08 Å outwards; 1 Ga by 0.04 Å inwards. The Zr ends 0.20 Å off the site, and as nearest neighbours has 3 Co at 2.54 to 2.83 Å, 2 Y at 3.31 to 3.40 Å and 1 Ga at 3.47 Å. By the cell's stress and the host's bulk modulus, each atom of Zr would shrink the crystal by 8.7 Å³, or 35% of a mean atom's volume. The solute is set against the supercell relaxed without it, which lies 0.14 eV under the undistorted crystal. The Zr has a moment of 0.19 μB. A real solute's may fluctuate or be screened, which this calculation can't show, and its size and heat depend on it. The cell has a net moment of 0.45 μB, along the solute's.", "On Y1 the Zr would change the volume by −8.5 Å³, has a moment of 0.28 μB, and has 2 Co at 2.49 to 2.82 Å and 2 Ga at 2.88 to 3.26 Å. On Y3 it would change the volume by −8.1 Å³, has next to no moment, and has 3 Co at 2.73 to 2.81 Å and 1 Ga at 2.84 Å. On Ga1 it would change the volume by +15.5 Å³, has a moment of 1.40 μB, and has 12 Y at 3.33 to 3.89 Å. On Co1 it would change the volume by +16.2 Å³, has next to no moment, and has 1 Co at 2.47 Å.", "No site between the atoms was calculated. Each cell was relaxed again after the Zr had been pushed 0.3 Å off its place, so that no symmetry could hold it. That lowered the cell's energy by 0.14 eV for the lone Zr on Y2, 0.27 eV for the lone Zr on Ga2, 0.13 eV for the lone Zr on Ga1 and 0.10 eV for the lone Zr on Co2, and the results above are for those forms. A lower form may still have been missed. Zero-point motion and the entropy of vibrations are left out.", "The remaining notes are on the crystal's structure and ground state.", "The magnetic order is undecided, since the lowest states are too close to rank with confidence."]}, "run_times": {"this_property": ["Choice of a supercell: 1 s on 16 vCPUs (AMD EPYC).", "r²SCAN single point, 34 runs (spin-polarised): from 68 s (72 atoms, 2×2×2 k-mesh) to 36 min (72 atoms, 72 k-points) on 16 vCPUs, summing to 4.1 h.", "r²SCAN single point, 8 runs (72 atoms, 72 k-points, spin-polarised): 7.4 to 26 min each on 32 vCPUs, summing to 2.2 h.", "r²SCAN relaxation in a fixed cell, 25 runs (72 atoms, 2×2×2 k-mesh, spin-polarised): from 91 s (5 steps) to 16 min (8 steps) on 16 vCPUs, summing to 2.5 h.", "r²SCAN single point, with its SCF unconverged (72 atoms, 2×2×2 k-mesh, spin-polarised): 38 min on 16 vCPUs (Intel Xeon).", "r²SCAN single point (72 atoms, 2×2×2 k-mesh, spin-polarised): 59 min on 32 vCPUs (Intel Xeon).", "Together these used 217 vCPU-hours.", "Its runs, timed or not, include those on the perfect crystal, but not any shared ones behind its elements' energies and its competing phases."]}}